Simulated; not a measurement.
{"formula": "Zr2NbSi2", "space_group": "P4/mbm", "property": "optical response and colour of a metal", "method": {"name": "r²SCAN", "program": "dft", "known_error": "In our tests on 21 metals, its reflectance near 633 nm missed the measured one by 4 percentage points in the median, but by 19 to 28 in copper, TiN and AuAl₂, and in an earlier test by 38 in VN."}, "notes": ["The spectrum is that of independent particles, without local fields or spin–orbit coupling. The free electrons' damping isn't calculated, but taken as 0.1 eV. The transitions between bands are smeared by 0.1 eV, and their lifetimes, which would smooth peaks and dips, are left out.", "A reflectance is a flat surface's at normal incidence, and the colour is that of its mirror reflection in daylight. They and ε are means over polarisations. The film is free-standing and has that mean ε, and the sunlight is AM1.5G. The sphere is far smaller than the wavelength, and a value for a range is a mean over photon energy.", "The lowest plasmon is taken as the first energy at which ε₁ rises through zero with an ε₂ under 2, or under 5 if that zero is sharp. The strongest peak of energy loss can lie far higher. Over 8 eV ε₁ often grazes zero, so the plasmon can be many eV wide, and another zero could have counted. Its energy hasn't been tested against measurement."], "structure": {"cell": {"a": 6.882, "c": 3.748}, "sites": [["Zr", "4g", 0.1756, 0.6756, 0], ["Nb", "2b", 0, 0, 0.5], ["Si", "4h", 0.3756, 0.8756, 0.5]], "relaxed_in": "r²SCAN", "starting_structure": "a calculated one from the Open Quantum Materials Database"}, "values": {"unscreened_plasma_energy_of_free_electrons_eV": 3.65, "least_unscreened_plasma_energy_over_polarisations_eV": 3.39, "polarisation_of_plasmon_and_onset": "across c", "lowest_plasmon_eV": 18.32, "interband_onset_eV": null, "reflectance_percent": {"450 nm": 46, "550 nm": 47, "633 nm": 50, "650 nm": 50}, "permittivity_at_633_nm": {"ε1": 2.6, "ε2": 18}, "interband_ε2": {"0.5 eV": 44, "0.75 eV": 38, "1 eV": 34, "1.25 eV": 28, "1.5 eV": 24, "2 eV": 17, "3 eV": 16, "5 eV": 10}, "colour_CIELAB": {"L*": 74, "a*": 2, "b*": 1, "C*": 2}, "sunlight_absorbed_by_an_opaque_piece_percent": 46, "daylight_through_a_10_nm_film_percent": 27, "width_of_hyperbolic_range_eV": 0.0, "absorption_of_a_small_sphere_in_water_um2_per_um3": {"400 to 700 nm": 13, "700 to 1350 nm": 5.4}, "mean_interband_ε2_from_800_to_2500_nm": 33}, "ground_state": {"method": "r²SCAN", "program": "dft", "energy_above_hull_meV_per_atom": 0, "magnetic_order": "none"}, "notes_on_the_results": {"notes": ["The free electrons' plasma energy is 3.65 eV (3.8 across c and 3.4 along c). The plasmon is given for light polarised across c, where the crystal conducts best. That polarisation's ε₁ first rises through zero at 0.67 eV, but with an ε₂ of 47 that is too damped to count as a plasmon. The lowest zero that is sharp, or has little loss, is the plasmon at 18.32 eV.", "For light polarised across c, the ε₂ of the transitions between bands is already over 1 at 0.3 eV, the lowest energy that is looked at, so no onset is given. A clear window, in which it stays under 1 just above the plasmon, is looked for only where the plasmon lies under 5 eV.", "At 633 nm, depending on the polarisation, it reflects 53% across c and 45% along c, a contrast of 8 points.", "The absorption of a small sphere of it in water has no strong, clear peak between 0.5 and 5 eV, but rises to 44 μm² per μm³ by 5 eV. The sphere's plasmon needs ε₁ near −3.5 and a small ε₂.", "From 5.73 eV to 6.14 eV, ε₁ is negative for one polarisation and positive for another, and that is the widest of several such stretches. But to count as hyperbolic it has to be larger in size than ε₂ in both, and no such range is 0.05 eV wide. Within that stretch it comes nearest at 5.97 eV, where ε is 0.62 + 8.7i across c and −0.64 + 9.4i along c."]}, "run_times": {"this_property": ["r²SCAN single point with independent-particle optics (10 atoms, 350 k-points, 175-point k-mesh for the optics, 129 bands, k·p interpolation between the k-points): 68 s on 4 vCPUs (AMD EPYC)."]}}